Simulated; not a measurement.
{"formula": "Sc2ZrRu3Si3", "space_group": "Amm2", "property": "Mössbauer parameters", "of": {"nucleus": "99Ru"}, "method": {"name": "r²SCAN", "program": "dft", "known_error": "In our tests its isomer shifts missed 11 measured ones by 0.06 mm/s on average, of a range of 1.9."}, "notes": ["The parameters are for atoms at rest. Velocities are for the γ ray of 89.4 keV. The coupling is eQVzz, for the excited level's tabulated quadrupole moment Q of +231 mb (Stone, IAEA, INDC(NDS)-0833, 2021). A site's number counts its element's sites in the structure's order.", "The hyperfine field rests on the calculated magnetic order, leaves out its orbital and dipolar parts, which can be as large, and isn't given as a value. In our tests on two oxides, with parallel spins, it was 0.9 and 2.9 times the measured one.", "The isomer shift is against Ru metal, from the density at the nucleus by a straight line that is fitted to the measured shifts of 11 sites. Four of those are complex ions, which we calculated in salts of our own choice. We haven't compared this nucleus's calculated couplings with measured ones.", "The gradients are those of the magnetic state, whose order, uneven filling of the orbitals or slight distortion can give a site a gradient or an asymmetry that the structure's symmetry forbids."], "caution": "The crystal's structure or ground state is in some doubt; see the notes after the results.", "structure": {"cell": {"a": 3.458, "b": 11.811, "c": 6.851}, "sites": [["Sc", "4d", 0, 0.2022, 0], ["Zr", "2a", 0, 0, 0.3883], ["Ru", "2b", 0.5, 0, 0.0448], ["Ru", "4e", 0.5, 0.1236, 0.6706], ["Si", "2a", 0, 0, 0.7968], ["Si", "4e", 0.5, 0.1691, 0.2958]], "relaxed_in": "r²SCAN", "starting_structure": "a calculated one from the Open Quantum Materials Database"}, "values": {"sites": {"Ru1": {"isomer_shift_mm_per_s": -0.26, "quadrupole_coupling_mm_per_s": 0.61, "Vzz_1e21_V_per_m2": 7.92, "asymmetry": 0.28, "Vzz_axis": "along a", "contact_hyperfine_field_T": null}, "Ru2": {"isomer_shift_mm_per_s": -0.27, "quadrupole_coupling_mm_per_s": 0.72, "Vzz_1e21_V_per_m2": 9.25, "asymmetry": 0.22, "Vzz_axis": "along a", "contact_hyperfine_field_T": null}}, "mean_isomer_shift_mm_per_s": -0.26}, "ground_state": {"method": "r²SCAN", "program": "dft", "energy_above_hull_meV_per_atom": 2, "magnetic_order": "ferrimagnetic", "kind_of_order_is_decided_in_this_method": false}, "notes_on_the_results": {"notes": ["At Ru1 the calculation gives a contact hyperfine field of size 3.1 T.", "At Ru2 the calculation gives a contact hyperfine field of size 2.5 T.", "By Löwdin's projections, Ru1's d orbitals hold 7.45 electrons, and dxy + dx²−y² − (dxz + dyz)/2 − dz² is −0.05, with z along the axis of Vzz; Ru2's d orbitals hold 7.45 electrons, and dxy + dx²−y² − (dxz + dyz)/2 − dz² is −0.04, with z along the axis of Vzz. These counts move charge from anions to cations, so they compare only between sites with like neighbours, and to about 0.03 electron. A positive imbalance makes Vzz more positive, but uneven p orbitals, which aren't counted, often outweigh it.", "The remaining notes are on the crystal's structure and ground state.", "The magnetic order is undecided, since the lowest states are too close to rank with confidence. DFT often gives a metal weak moments that the real one lacks, so this one's may not be real."]}, "run_times": {"this_property": ["r²SCAN single point with electric field gradients, 2 runs (9 atoms, spin-polarised): 76 s (1,296 k-points) and 2.1 min (2,880 k-points) on 16 vCPUs (AMD EPYC).", "r²SCAN single point (9 atoms, 1,296 k-points, spin-polarised): 73 s on 16 vCPUs (AMD EPYC).", "Together these used 74 vCPU-minutes."]}}